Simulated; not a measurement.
{"material": "amorphous GeO₂", "defect": "interstitial F", "method": "These results are calculated by density functional theory, in the hybrid HSE06 unless a key names another functional. The film is modelled by 6 periodic cells, with no surface, which were chosen from 11 for a low energy and a wide gap. First the learned potential PET-MAD-S 1.6 quenched them from the melt at about 60 K/ps, with springs to keep hot anions from pairing. r²SCAN then aged each by keeping whichever of over 100 local disturbances lowered it, and r²SCAN+rVV10 relaxed it to zero stress. Plain r²SCAN then relaxed its atoms once more. Each site is a random hollow of a cell. The film only relaxes about the defect, and isn't melted or annealed with it, so an impurity that was there during growth may be bonded otherwise. The search can move the defect by a bond or more, and to another place at each charge. Our plane-wave PAW DFT code relaxed each charge at fixed volume and spin, first in r²SCAN (500 eV) from distorted starts and from the neighbouring charges' structures, and then in HSE06 (450 eV) from the best of those, at the k-point (¼, ¼, ¼), with Γ too for the band edges. Spin–orbit coupling and zero-point motion are left out. Charged cells have Kumagai and Oba's correction, and vertical levels that of Gake et al., both in our own code, with the film's dielectric constants from perturbation theory in r²SCAN, at Γ in one to three of its cells.", "known_error": "In our tests, mostly on vacancies, H and main-group guests in oxides and nitrides, a site's thermodynamic level in HSE06 moved by 0.05 eV in VASP at the same structures (root mean square), by 0.2 in a cell four times as large, and by 0.2 with 60% more starts, which moved a mean of six sites by 0.1. Most hardly moved, and a few by 1 eV or more. Those starts moved HSE06's vertical levels by 0.4 eV, and formation energies in both HSE06 and r²SCAN by 0.2, apart from two sites in Si₃N₄. Where we compared them, HSE06's gaps of such cells lay from about 1.5 eV under measured ones (SiO₂ and AlN) to about 1 over (Nb₂O₅), so whether a level near an edge is in a real film's gap isn't settled.", "check_against_measurements": "In HSE06, eleven vertical levels in amorphous oxides were 0.9 eV from measured absorption, photoemission and detrapping energies (root mean square), which misses our bar of 0.6, though an absorption also has the attraction that these leave out. The error in a change was 1.2 eV, against 2.1 for predicting none. HSE06's thermodynamic levels in two silicate glasses failed against redox potentials in melts: under 80% of pairs were in order, and changes were worse than predicting none. A melt compensates each charge and these cells don't, and the errors follow the defect's charge, by about 1 eV for each unit.", "definitions": "A level is the Fermi level at which two relaxed charges are equal in energy, whatever barrier lies between them. A vertical level keeps the atoms of its first charge, and has no attraction between electron and hole. Each method's edges are its own highest filled and lowest empty levels of the same cell with nothing added. They can be tail states, and they and the film's own traps can lie on the miscoordinated atoms that a fast quench leaves. U is the level at which a charge gains an electron less that at which it loses one. It is given only at sites where every carrier is on or beside the defect, so its mean needn't be the difference of the mean levels. A carrier counts as spread if under about half of it lies in a sphere of 15 atoms' volume. So small a cell can't hold a shallow, hydrogen-like state. A state with no unpaired electron is spin-restricted. Each method has its own state of each charge, which is the lowest that it found, except that one with a spread carrier has to be 0.7 eV lower to count, and one with a carrier trapped elsewhere 0.5 eV. Charges that weren't tried can be lower, as the film itself can trap further carriers. A bond is any contact within 0.45 Å of the covalent radii's sum that no third atom bridges at over 80°. Formation energies have the Fermi level at the method's own valence edge, and exchange atoms with F₂ molecules. They leave out what the glass itself gained, where undoing the defect shows a gain. An atom's spin or share is that in its Voronoi cell.", "charges_tried": ["0", "−1"], "site": "6 of 6", "place_angstrom": [5.38, 0.2, 4.46], "the_host_cells_atoms_by_number_of_bonds_in_r2scan": {"Ge": {"4": 36}, "O": {"2": 72}}, "structure_before_relaxing_made_from_the_r2scan_host": {"lattice_angstrom": [[12.216, -0.336, -0.375], [-0.352, 12.298, 0.174], [-0.378, 0.186, 11.481]], "positions_angstrom": {"Ge1": [4.86, 0.44, 0.19], "Ge2": [6.83, 8.52, 10.1], "Ge3": [-0.54, 3.35, 10.43], "Ge4": [0.73, 9.36, 10.86], "Ge5": [4.32, 2.21, 8.97], "Ge6": [9.07, 8.0, 1.31], "Ge7": [1.39, 0.42, 5.83], "Ge8": [5.92, 10.61, 8.27], "Ge9": [1.84, 3.31, 5.37], "Ge10": [2.24, 6.26, 4.77], "Ge11": [1.4, 2.48, 8.1], "Ge12": [11.34, 9.26, 7.46], "Ge13": [0.03, 0.58, 3.05], "Ge14": [2.13, 7.08, 8.0], "Ge15": [7.05, 9.04, 5.98], "Ge16": [1.27, 8.75, 3.51], "Ge17": [6.58, 1.39, 7.22], "Ge18": [6.08, 2.75, 1.65], "Ge19": [10.29, 5.98, 3.48], "Ge20": [3.29, 4.46, 1.14], "Ge21": [4.14, 5.23, 9.86], "Ge22": [1.81, 9.72, 6.42], "Ge23": [4.03, 10.02, 10.54], "Ge24": [-0.35, 6.58, 10.3], "Ge25": [3.63, 7.49, 2.4], "Ge26": [1.88, 1.79, 1.03], "Ge27": [6.91, 4.95, 11.27], "Ge28": [7.38, 5.02, 2.96], "Ge29": [11.21, 3.07, 3.67], "Ge30": [9.01, 1.97, 5.55], "Ge31": [6.43, 7.96, 3.19], "Ge32": [9.42, 6.96, 6.29], "Ge33": [11.46, 10.01, 1.29], "Ge34": [9.22, 1.82, 8.48], "Ge35": [9.28, 11.52, 6.87], "Ge36": [8.71, 6.24, 9.04], "O37": [11.63, 1.87, 2.5], "O38": [2.03, 3.4, 1.7], "O39": [2.29, 3.55, 7.04], "O40": [2.88, 4.55, 10.86], "O41": [0.54, 10.41, 0.48], "O42": [0.18, 3.42, 8.85], "O43": [-0.02, 9.72, 9.33], "O44": [9.75, 2.62, 7.01], "O45": [10.88, 11.55, 1.84], "O46": [1.59, 0.6, 2.27], "O47": [3.52, 6.52, 8.88], "O48": [2.37, 8.69, 2.14], "O49": [0.56, 1.89, -0.12], "O50": [5.15, 1.23, 10.16], "O51": [9.58, 0.33, 5.34], "O52": [1.99, 6.26, 6.47], "O53": [7.41, 7.42, 8.84], "O54": [8.11, 7.6, -0.08], "O55": [2.33, 1.67, 4.97], "O56": [-0.35, 4.98, 11.04], "O57": [7.47, 2.04, 8.59], "O58": [10.27, 6.95, 2.03], "O59": [6.99, 3.31, 3.04], "O60": [6.51, 3.29, 11.62], "O61": [4.78, 3.91, 1.82], "O62": [9.41, 0.08, 8.22], "O63": [2.63, 1.84, 9.15], "O64": [5.15, 8.23, 2.01], "O65": [6.4, 11.95, 7.29], "O66": [4.89, 1.72, 7.39], "O67": [8.73, 5.37, 3.98], "O68": [9.08, 5.65, 7.42], "O69": [2.01, 11.43, 6.69], "O70": [8.31, 10.18, 6.35], "O71": [6.22, 6.23, 3.46], "O72": [10.04, 9.28, 0.63], "O73": [10.02, 8.15, 7.45], "O74": [4.78, 3.89, 8.95], "O75": [5.81, 9.23, 7.19], "O76": [5.75, 1.04, 1.59], "O77": [2.24, 9.49, 4.76], "O78": [9.56, 2.81, 4.15], "O79": [-0.15, 12.2, 4.83], "O80": [3.34, 1.26, 0.28], "O81": [10.88, 10.87, 7.05], "O82": [10.2, 6.75, 9.81], "O83": [3.65, 7.04, 4.11], "O84": [11.3, 4.65, 2.97], "O85": [0.3, 7.75, 11.42], "O86": [0.6, 6.76, 8.8], "O87": [2.43, 4.57, 4.33], "O88": [7.99, 8.47, 2.6], "O89": [8.1, 4.91, 10.01], "O90": [4.17, 11.19, 11.86], "O91": [10.01, 2.49, 9.87], "O92": [5.13, 8.65, 10.6], "O93": [2.62, 8.74, 7.64], "O94": [0.89, 7.09, 3.99], "O95": [7.26, 2.0, 5.72], "O96": [0.08, 3.34, 5.4], "O97": [2.45, 9.33, 10.61], "O98": [4.36, 10.87, 9.03], "O99": [10.63, 6.73, 5.05], "O100": [-0.19, 9.58, 3.14], "O101": [7.88, 5.41, 1.32], "O102": [7.87, 7.52, 5.71], "O103": [6.14, 9.1, 4.48], "O104": [7.12, 10.16, 9.5], "O105": [0.17, 9.12, 6.52], "O106": [5.48, 5.87, 10.8], "O107": [0.64, 1.18, 7.22], "O108": [3.06, 6.14, 1.46], "F109": [5.38, 0.2, 4.46]}}, "gap_in_hse06_ev": 5.16, "gap_in_r2scan_ev": 3.88, "levels": [{"charges": "0/−1", "above_valence_edge_in_hse06_ev": 2.08, "below_conduction_edge_in_hse06_ev": 3.08, "above_valence_edge_in_r2scan_ev": 1.02, "notes_on_hse06": ["Here a carrier lies mainly on the film's atoms beyond the defect's first neighbours at charge 0, in a trap that the film has anyway or that the defect made."]}], "states_in_hse06": [{"charge": "0", "unpaired_electrons": 1, "carriers": "some trapped elsewhere in the film", "lowest_of_the_charges_tried_at_fermi_levels": "below 2.08 eV", "formation_energy_in_hse06_ev": -0.51, "formation_energy_in_r2scan_ev": -0.61, "bonds_of_the_added_F": "Ge at 1.70 Å", "atoms_with_most_spin": [{"atom": "O57", "spin": 0.95, "from_the_added_atom_angstrom": 4.9, "bonds": "Ge at 1.78 Å"}], "other_minima": [{"uncorrected_energy_over_this_in_hse06_ev": 0.93, "unpaired_electrons": 1, "carriers": "on or beside the defect"}], "unpaired_electrons_tried_in_either_method": [1], "starts": {"HSE06": 2, "r²SCAN": 23}, "largest_force_ev_per_angstrom": 0.027, "relaxed_positions_of_atoms_that_moved_over_0.15_angstrom": {"Ge17": [5.92, 0.96, 6.37], "Ge20": [3.42, 4.49, 0.99], "Ge21": [4.27, 5.19, 9.69], "Ge29": [11.09, 3.04, 3.85], "Ge30": [8.83, 2.05, 5.81], "Ge34": [9.06, 1.84, 8.77], "Ge35": [9.12, 11.58, 7.14], "O37": [11.38, 1.81, 2.66], "O38": [2.3, 3.33, 1.59], "O40": [2.99, 4.6, 10.72], "O42": [0.06, 3.22, 8.89], "O43": [0.1, 9.63, 9.32], "O44": [9.43, 2.72, 7.31], "O46": [1.57, 0.75, 2.43], "O47": [3.65, 6.45, 8.68], "O51": [9.41, 0.41, 5.65], "O57": [7.32, 2.18, 8.96], "O60": [6.72, 3.24, 11.63], "O61": [4.97, 4.03, 1.6], "O62": [9.21, 0.12, 8.5], "O63": [2.68, 1.99, 9.28], "O66": [4.6, 1.56, 7.3], "O69": [2.17, 11.42, 6.56], "O74": [4.88, 3.83, 8.81], "O77": [2.23, 9.33, 4.79], "O78": [9.48, 2.9, 4.46], "O80": [3.2, 0.77, 0.29], "O81": [10.71, 10.98, 7.45], "O86": [0.72, 6.63, 8.85], "O90": [4.41, 11.15, 11.85], "O91": [10.0, 2.46, 10.09], "O95": [7.08, 2.13, 5.82], "O105": [0.08, 9.44, 6.51], "O106": [5.6, 5.79, 10.64], "O107": [0.81, 1.07, 7.31], "F109": [5.24, 0.28, 4.96]}}, {"charge": "−1", "unpaired_electrons": 0, "lowest_of_the_charges_tried_at_fermi_levels": "above 2.08 eV", "formation_energy_in_hse06_ev": 1.58, "formation_energy_in_r2scan_ev": 0.41, "correction_included_in_hse06_ev": 0.22, "bonds_of_the_added_F": "Ge at 1.78 Å", "unpaired_electrons_tried_in_either_method": [0], "starts": {"HSE06": 1, "r²SCAN": 13}, "largest_force_ev_per_angstrom": 0.007, "relaxed_positions_of_atoms_that_moved_over_0.15_angstrom": {"Ge7": [1.19, 0.44, 5.87], "Ge12": [11.6, 9.27, 7.34], "Ge22": [2.25, 9.88, 6.46], "O55": [2.18, 1.66, 4.98], "O57": [7.52, 1.88, 8.58], "O69": [1.69, 11.51, 6.87], "O73": [10.24, 8.18, 7.37], "O75": [5.95, 9.05, 7.27], "O77": [2.26, 9.65, 4.7], "O79": [-0.31, 12.28, 4.82], "O80": [3.25, 1.06, 0.24], "O81": [10.99, 10.83, 6.88], "O93": [2.75, 8.72, 7.75], "O105": [0.55, 9.1, 6.57], "O107": [0.45, 1.34, 7.19], "F109": [4.28, -1.8, 6.22]}}]}